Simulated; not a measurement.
{"formula": "LaCuZnAs2", "space_group": "P3m1", "property": "dielectric response", "method": {"name": "r²SCAN perturbation theory, at 0 K", "program": "dft"}, "notes": ["Our six compounds of Cu had electronic permittivities 15 to 38% too high.", "The indices and the reflectance, at normal incidence, hold well below the gap and above the vibrations, and the polarisability is by Clausius and Mossotti's relation. A single permittivity is a mean over directions, and the single index and the reflectance follow from the mean electronic permittivity. The principal indices are listed lowest first, and the birefringence is their spread.", "Tensors have x along a and y in the plane of a and b, and a Born tensor is that of the atom at its site's listed position, with a row for each direction of the field. An element's sites are numbered in the structure's order.", "The listed frequencies are harmonic, at Γ and transverse, with each degenerate set given once. Stability away from Γ wasn't calculated.", "The static permittivity is for a cell that keeps its shape, so it leaves out any part from a piezoelectric strain."], "caution": "Some of these results are doubtful; see the notes after them.", "values": {"static_permittivity": 26.9, "electronic_permittivity": 17.1, "ionic_permittivity": 9.79, "refractive_index": 4.14, "principal_refractive_indices": [4.099, 4.099, 4.217], "birefringence": 0.118, "reflectance_below_the_gap": 0.373, "electronic_polarisability_Å3_per_formula_unit": 21.3, "static_permittivity_tensor": [[25.4, 0, 0], [0, 25.4, 0], [0, 0, 29.9]], "electronic_permittivity_tensor": [[16.8, 0, 0], [0, 16.8, 0], [0, 0, 17.8]], "born_charges_e": [{"site": "La", "mean": 4.29, "tensor": [[4.07, 0, 0], [0, 4.07, 0], [0, 0, 4.71]]}, {"site": "Cu", "mean": 0.53, "tensor": [[0.52, 0, 0], [0, 0.52, 0], [0, 0, 0.56]]}, {"site": "Zn", "mean": 2.18, "tensor": [[2.06, 0, 0], [0, 2.06, 0], [0, 0, 2.42]]}, {"site": "As1", "mean": -3.67, "tensor": [[-3.61, 0, 0], [0, -3.61, 0], [0, 0, -3.8]]}, {"site": "As2", "mean": -3.33, "tensor": [[-3.05, 0, 0], [0, -3.05, 0], [0, 0, -3.89]]}], "infrared_active_frequencies_cm-1": [57, 99, 103, 150, 165, 177, 191, 213], "permittivity_that_each_adds": [0.05, 0.06, 1.43, 3.5, 0.02, 3.86, 0.41, 0.45], "other_optical_frequencies_cm-1": [], "highest_polar_longitudinal_frequency_cm-1": 227}, "structure": {"cell": {"a": 4.194, "c": 6.946}, "sites": [["La", "1a", 0, 0, 0], ["Cu", "1b", "1/3", "2/3", 0.3428], ["Zn", "1c", "2/3", "1/3", 0.6093], ["As", "1b", "1/3", "2/3", 0.7192], ["As", "1c", "2/3", "1/3", 0.2527]], "relaxed_in": "r²SCAN", "starting_structure": "a guess, made by putting other elements into another crystal's structure, and relaxing or resizing it with learned potentials"}, "ground_state": {"method": "r²SCAN", "program": "dft", "energy_above_hull_meV_per_atom": 2, "magnetic_order": "none"}, "notes_on_the_results": {"notes": ["The k-mesh may be coarse for the vibrations. It wasn't refined further, since a small error in their forces would change the static permittivity by under 4%.", "The least direct gap is only 0.73 eV in r²SCAN, whose gaps are usually too narrow, so the electronic permittivity and the figures that grow with it may be too large. In our tests r²SCAN's ε∞ was 7% above measurement in GaAs, but 29% in Cu₂O, whose band edge has d states.", "Of the 9.79 that the ions add to the mean permittivity, 3.86 comes from the vibration at 177 cm⁻¹ (kinetic energy 63% As and 18% Cu), 3.50 from that at 150 cm⁻¹ (67% As and 27% La) and 1.43 from that at 103 cm⁻¹ (56% La, 31% Cu and 10% Zn). The polar vibrations' mean frequency, weighted by what each adds and taken over inverse squares, is 148 cm⁻¹.", "The lowest optical vibration's kinetic energy is 37% As, 36% Zn and 26% Cu, and the highest one's 75% As and 25% Zn.", "With so narrow a gap the electronic permittivity can be far off.", "The remaining notes are on the crystal's structure and ground state.", "In r²SCAN, a gap as narrow as this crystal's is often half the real one, or less."], "on_the_method": {"known_error": "In our tests against measurements, in r²SCAN, electronic permittivities over 5, in transition metals' compounds, were typically 16% too high (12 crystals), and static ones from 20 to 40 were 16% off (20, mostly measured at room temperature)."}}, "run_times": {"this_property": ["r²SCAN DFPT Γ-point phonons, permittivity and Born charges with their ground state (5 atoms, 450 k-points, 1,176-point k-mesh for the density and further k-points of its own for the field's response): 50 s on 16 vCPUs (AMD EPYC)."]}}